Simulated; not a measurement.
{"formula": "Cs2AmO4", "space_group": "I4/mmm", "property": "refractive index and optical absorption", "method": {"name": "r²SCAN by independent particles, moved to HSE06's gap, without excitons, local fields, phonons or spin–orbit coupling", "program": "dft", "known_error": "We have no test on magnets, and in our tests on 54 other crystals with direct gaps over 1.2 eV, it missed the refractive index measured below the gap by 3% on average."}, "notes": ["Spin–orbit coupling, which is left out, splits a partly filled f shell, and may change the gap and this spectrum markedly.", "The onsets share the error of HSE06's gap. We have no test on such magnets, and in our tests on four magnetic dioxides of actinides HSE06 missed the measured gap by 0.3 eV on average.", "The remaining notes are on the crystal's structure and ground state.", "Rough estimates, from structures that learned potentials relaxed, put some other structures of this formula higher, and DFT didn't calculate them.", "Nearly all the compounds of Am from which the hull is built are copies of like elements' compounds, so a missing competing phase is likelier than usual.", "A partly filled 5f shell has several states in r²SCAN, and a calculation can end in one that is up to 0.1 eV per atom above the lowest, with another gap and another ranking of the magnetic orders. In our tests against measurement, r²SCAN bound trivalent americium too weakly, by about 0.8 eV for each Am atom, and tetravalent by 0.4. So it can make americium divalent where it really isn't.", "r²SCAN puts the filled 5f levels of americium too high and the empty ones too low, so the real gap may be much wider than r²SCAN's, as it was by 1.5 to 2 eV in our tests of three dioxides.", "r²SCAN can choose the wrong magnetic order, or give one to a crystal that really has none."], "caution": "Some of these results are doubtful; see the notes after them.", "structure": {"cell": {"a": 4.406, "c": 14.743}, "sites": [["Cs", "4e", 0, 0, 0.3496], ["Am", "2a", 0, 0, 0], ["O", "4c", 0, 0.5, 0], ["O", "4e", 0, 0, 0.1269]], "relaxed_in": "r²SCAN", "starting_structure": "a guess, made by putting other elements into another crystal's structure, with its cell estimated from like compounds, by learned potentials and a fit to DFT's volumes"}, "values": {"refractive_index_at_long_wavelengths": 2.15, "electronic_permittivity": 4.66, "refractive_index_at_589_nm": 2.52, "refractive_index_at_589_nm_by_polarisation": {"across c": 2.74, "along c": 2.25}, "birefringence_at_long_wavelengths": 0.32, "birefringence_at_589_nm": 1.368, "abbe_number": null, "onset_of_direct_absorption_at_1_per_μm_eV": 1.87, "onset_above_band_gap_eV": 0.2, "onset_of_direct_absorption_at_10_per_μm_eV": 2.28, "direct_absorption_at_589_nm_per_μm": 2.3, "efficiency_of_an_ideal_solar_cell_0.5_μm_thick_by_direct_absorption_percent": 21.9}, "ground_state": {"method": "r²SCAN", "program": "dft", "energy_above_hull_meV_per_atom": 0, "magnetic_order": "antiferromagnetic"}, "notes_on_the_results": {"notes": ["Every transition is moved up by 1.14 eV, which makes the least direct gap 1.84 eV, as in HSE06. The band gap in HSE06 is 1.67 eV, and without phonons nothing is absorbed between the two.", "The transition across r²SCAN's least direct gap is forbidden or nearly so: its Kane energy 2|p|²/m is under 0.01 eV. The first transition at that point whose mean Kane energy is 1 eV or more lies 2.75 eV higher.", "Some polarisation reaches 1 per μm at 1.85 eV, and each has done so by 2.32 eV. But they don't all reach it at once until 2.71 eV. By axis, it is first reached at 1.86 eV across c and 2.31 eV along c.", "Up to 9 eV, the mean ε₂, smoothed by 0.1 eV, has 6 peaks, of which the lowest in energy and the most prominent are 3.9 at 2.4 eV, 3.2 at 5.2 eV, 3.2 at 7.4 eV and 5.6 at 8.0 eV.", "Light of 589 nm lies above the direct gap, so the index there is the real part of a complex one, which we haven't tested and which can change fast with the wavelength. The mean index doesn't rise from 656 nm to 486, where it is 2.48 and 2.11, so it has no Abbe number.", "The mean indices, the absorption, its onsets and the efficiency are from n and k averaged over the three principal polarisations, whose permittivities are the eigenvalues of the complex tensor. The electronic permittivity is the mean of those eigenvalues in the static limit, and so needn't be the mean index squared. At 589 nm the three polarisations have indices of 1.97, 2.25 and 3.34, and coefficients 4πk/λ of 0.73, 0.02 and 6.1 per μm. The calculated state has less symmetry than the space group, so the principal polarisations aren't those that the space group singles out, and this spectrum is that of one domain. A figure across c is from ε averaged over that plane. The onsets that are given for single polarisations are for linear ones, which needn't be these. Where the polarisations differ much, a real film or powder can be far from their mean, depending on its grains' size and orientation.", "Sunlight (AM1.5G) offers 23.3 mA/cm² above the band gap of 1.67 eV, of which a film 500 nm thick on a mirror, with no reflection at its front, absorbs 17.4 by direct transitions. With only the radiative loss of a perfect absorber with that gap, a film's efficiency would be 21.9%. That is as uncertain as the absorption near the edge.", "The shift exceeds the gap that it corrects, so the strength of the absorption near the edge is uncertain. Where that absorption is strong, the index is uncertain too, even at long wavelengths. In a magnet one shift for all transitions is crude, and those within an ion's own shell, which colour many such crystals, are missing. With Am, spin–orbit coupling could lower the edge by anything from almost nothing to about 1.2 eV, and no value from this spectrum is corrected for that. If p, d or f levels of Am form a band edge, spin–orbit coupling mixes them, which can brighten a weak or forbidden transition, though not one that parity forbids, and can shrink the spread between polarisations. r²SCAN misplaces the f levels of Am, so the transitions from or to them are unreliable.", "The order of its spins splits polarisations that the given structure makes alike, so the spread of the onsets is unsure, and the birefringence may owe something to that order.", "The remaining notes are on the crystal's structure and ground state.", "The ground state's moments on americium are the spins alone, without the orbital moments that spin–orbit coupling brings. The real moments on americium, and their order, may be quite different, or they may vanish."]}, "run_times": {"this_property": ["HSE06 single point with band energies (14 atoms, 30 k-points, bands at 6 k-points, spin-polarised): 7.1 min on 16 vCPUs (AMD EPYC).", "PBEsol+U single point, 6 runs (14 atoms, 12 k-points, spin-polarised): 10 to 15 s each on 4 vCPUs (AMD EPYC), summing to 69 s.", "PBEsol+U search for the lowest filling of the orbitals (14 atoms, 12 k-points, spin-polarised, light settings): 64 s on 4 vCPUs (AMD EPYC).", "HSE06 single point (14 atoms, 30 k-points, spin-polarised): 3.5 min on 16 vCPUs (AMD EPYC).", "r²SCAN single point with independent-particle optics, 2 runs (14 atoms, 144 k-points, spin-polarised): 34 s (1 k-point for the optics, 45 empty bands) and 30 min (79 empty bands, k·p interpolation between the k-points) on 16 vCPUs (AMD EPYC).", "Together these used 11 vCPU-hours."]}}